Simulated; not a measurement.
{"formula": "Nb2Pd4Au3", "space_group": "C2/m", "property": "Mössbauer parameters", "of": {"nucleus": "197Au"}, "method": {"name": "r²SCAN", "program": "dft", "known_error": "Those of linear gold(I) were 11 to 38% too small, and those of square-planar gold(III) up to 1.9 mm/s off, most of all where the measured one is near zero."}, "notes": ["Spin–orbit coupling is left out, which can move the gradients at and beside Au. In our tests it moved some heavy elements' by next to nothing, and Bi's in Bi₂Se₃ by over half.", "The line was fitted to shifts from −1.47 to +2.45 mm/s, so one outside that range may be further off."], "values": {"sites": {"Au1": {"isomer_shift_mm_per_s": null, "quadrupole_splitting_mm_per_s": -1.2, "Vzz_1e21_V_per_m2": -11.3, "asymmetry": 0.01, "Vzz_axis": "at 41° to its shortest bond (to Pd)"}, "Au2": {"isomer_shift_mm_per_s": null, "quadrupole_splitting_mm_per_s": 0.81, "Vzz_1e21_V_per_m2": 6.98, "asymmetry": 0.77, "Vzz_axis": "along b"}}}, "structure": {"cell": {"a": 8.913, "b": 3.951, "c": 8.618, "beta": 107.64}, "sites": [["Nb", "4i", 0.3305, 0, 0.777], ["Pd", "4i", 0.0009, 0, 0.6775], ["Pd", "4i", 0.332, 0, 0.1076], ["Au", "2a", 0, 0, 0], ["Au", "4i", 0.3313, 0, 0.4404]], "relaxed_in": "r²SCAN", "starting_structure": "a calculated one from the Alexandria database"}, "ground_state": {"method": "r²SCAN", "program": "dft", "energy_above_hull_meV_per_atom": 16, "magnetic_order": "none"}, "notes_on_the_results": {"notes": ["The parameters are for atoms at rest. Velocities are for the γ ray of 77.3 keV. The splitting has the sign of eQVzz, for the ground level's tabulated quadrupole moment Q of +547 mb (Stone, IAEA, INDC(NDS)-0833, 2021). A site's number counts its element's sites in the structure's order.", "At Au1 the isomer shift comes out as +3.26 mm/s.", "At Au2 the isomer shift comes out as +2.82 mm/s.", "By Löwdin's projections in the DFT code, Au1's d orbitals hold 9.59 electrons, and dxy + dx²−y² − (dxz + dyz)/2 − dz² is −0.06, with z along the axis of Vzz; Au2's d orbitals hold 9.59 electrons, and dxy + dx²−y² − (dxz + dyz)/2 − dz² is +0.01, with z along the axis of Vzz. These counts move charge from anions to cations, so they compare only between sites with like neighbours, and to about 0.03 electron. A positive imbalance makes Vzz more positive, but uneven p orbitals, which aren't counted, often outweigh it.", "The isomer shift is against a source in Pt, from the density at the nucleus by a straight line that is fitted to the measured shifts of 12 sites. It misses those by nearly a fifth of their range, so the shift isn't given as a value."]}, "run_times": {"this_property": ["r²SCAN single point with electric field gradients (9 atoms, 3,072 k-points): 53 s on 16 vCPUs (Intel Xeon).", "r²SCAN single point with electric field gradients on a coarser k-mesh as a check (9 atoms, 1,296 k-points): 93 s on 4 vCPUs (Intel Xeon).", "r²SCAN single point (9 atoms, 640 k-points): 17 s on 16 vCPUs (AMD EPYC).", "Together these used 25 vCPU-minutes."]}}